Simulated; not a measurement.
{"formula": "Ti3VFe8", "space_group": "R3m", "property": "relaxed structure and formation energy", "method": {"name": "r²SCAN", "program": "dft", "known_error": "On magnetic metals in our tests, it missed measured formation enthalpies by 0.08 eV per atom and volumes by 2% on average. Its competing phases and elements may have used any of our builds. Put on one zero, their energies agreed within 0.13 meV per atom in nine of ten, but about one magnetic run in fifty ended in another state."}, "notes": ["A learned potential took the relaxation's first steps, and DFT finished it. No distortion of lower symmetry was looked for, except any that an order of spins or orbitals brings, so the crystal may be unstable against one.", "The hull is built from a list of measured and predicted phases of these elements, in the same method. Most of those were relaxed by a learned potential and then loosely by DFT, which in a few left the potential's cell as it was.", "In our tests the cohesive energies of 22 transition metals missed by 0.4 eV per atom on average, and a compound carries its elements' errors in proportion.", "The states at the Fermi level are averaged over about 0.1 eV.", "A label such as Ti1 counts that element's sites, in the structure's order.", "The formation energy is relative to ω-Ti (lower in r²SCAN than its usual form), bcc V and ferromagnetic bcc Fe.", "Our list of phases has no other structure of this formula, so none was compared.", "r²SCAN puts the magnetic metals Cr, Fe and Co too low in energy beside many of their compounds, so one that has been made can seem unstable, most of all where that element is among its competing phases. In our tests, the formation energies of CoSb, Co₂P, Zr₂Co, HfCo₂, FeGe, FeSi and Cr₃Si lay about 0.1 to 0.2 eV per atom above measured ones, but those of Pt's alloys with Cr or Fe (CrPt₃, FePt, FePt₃ and Fe₃Pt) lay about as far below.", "r²SCAN can give a metal moments that are too large, or that the real one lacks, and can choose the wrong order."], "structure": {"cell": {"a": 4.812, "c": 23.537}, "sites": [["Ti", "3a", 0, 0, 0], ["Ti", "3a", 0, 0, 0.1253], ["Ti", "3a", 0, 0, 0.501], ["V", "3a", 0, 0, 0.6258], ["Fe", "3a", 0, 0, 0.3129], ["Fe", "3a", 0, 0, 0.8134], ["Fe", "9b", 0.1664, 0.8336, 0.3961], ["Fe", "9b", 0.167, 0.833, 0.8969]], "relaxed_in": "r²SCAN", "before_relaxation": {"source": "a guess, made by putting other elements into a structure that a learned potential had relaxed, and scaling its cell", "space_group": "R3m", "cell": {"a": 4.8, "c": 23.493}, "sites": [["Ti", "3a", 0, 0, 0], ["Ti", "3a", 0, 0, 0.1277], ["Ti", "3a", 0, 0, 0.5069], ["V", "3a", 0, 0, 0.6298], ["Fe", "3a", 0, 0, 0.315], ["Fe", "3a", 0, 0, 0.8156], ["Fe", "9b", 0.1672, 0.8328, 0.3976], ["Fe", "9b", 0.1668, 0.8332, 0.9]]}}, "values": {"formation_energy_eV_per_atom": -0.148, "energy_above_hull_meV_per_atom": 47, "cohesive_energy_eV_per_atom": 4.82, "band_gap_eV": 0.0, "states_at_fermi_level_per_eV_per_atom": 0.95, "unenhanced_sommerfeld_coefficient_mJ_per_K2_per_mol_of_atoms": 2.24, "density_g_per_cm3": 6.77, "volume_Å3_per_atom": 13.11, "magnetic_order": "ferrimagnetic", "kind_of_order_is_decided_in_this_method": true, "net_moment_μB_per_formula_unit": 12.4, "dimensions_of_bonding": 3, "is_polar": true, "nearest_neighbours_Å": {"Fe–Fe": 2.39, "Ti–Fe": 2.8, "V–Fe": 2.81}, "neighbours": {"Ti1": "12 Fe (3 at 2.80 and 9 at 2.82 Å), 3 V at 2.94 Å and 1 Ti at 2.95 Å", "Ti2": "12 Fe (9 at 2.82 and 3 at 2.83 Å) and 4 Ti at 2.95 Å", "Ti3": "12 Fe (9 at 2.82 and 3 at 2.83 Å), 1 V at 2.94 Å and 3 Ti at 2.95 Å", "V": "12 Fe (3 at 2.81 and 9 at 2.82 Å) and 4 Ti at 2.94 Å", "Fe1": "6 Fe (3 at 2.39 and 3 at 2.40 Å), 3 V at 2.82 Å and 3 Ti at 2.82 Å [icosahedron]", "Fe2": "6 Fe (3 at 2.41 and 3 at 2.42 Å) and 6 Ti at 2.82 Å [icosahedron]", "Fe3": "6 Fe (3 at 2.40, 2 at 2.41 and 1 at 2.42 Å), 1 V at 2.81 Å and 5 Ti (4 at 2.82 and 1 at 2.83 Å) [icosahedron]", "Fe4": "6 Fe (1 at 2.39, 2 at 2.40 and 3 at 2.41 Å), 4 Ti (1 at 2.80, 2 at 2.82 and 1 at 2.83 Å) and 2 V at 2.82 Å [icosahedron]"}, "lowest_mixture_of_other_formulas": [{"formula": "TiFe2", "space_group": "Fd-3m", "share_of_atoms": 0.75, "formation_energy_eV_per_atom": -0.218, "structure_is_by_analogy": true}, {"formula": "VFe2", "space_group": "I4/mmm", "share_of_atoms": 0.25, "formation_energy_eV_per_atom": -0.127, "structure_is_by_analogy": true}], "energy_above_that_mixture_meV_per_atom": 47}, "notes_on_the_results": {"notes": ["The TiFe₂ in the mixture lies 7 meV per atom below a measured form, which is in space group P6_3/mmc (COD 1539904)."]}, "run_times": {"relaxation_and_ground_state": ["The learned potential PET-OMat, first guess at the structure, which DFT may not use (12 atoms): 10 s on 4 vCPUs (Intel Xeon).", "r²SCAN single point (12 atoms, 64 k-points, spin-polarised): 3.6 min on 4 vCPUs (AMD EPYC).", "r²SCAN relaxation, 2 runs (12 atoms, 256 k-points, spin-polarised): 33 s (7 steps) and 35 s (5 steps) on 16 vCPUs (Intel Xeon).", "r²SCAN single point, 20 runs (12 atoms, 242 k-points, light settings): from 12 s to 52 s (spin-polarised) on 4 vCPUs (AMD EPYC), summing to 9.2 min.", "r²SCAN single point, 30 runs (spin-polarised): from 12 s (24 atoms, 121 k-points, light settings) to 34 s (12 atoms, 242 k-points, light settings) on 16 vCPUs, summing to 8.9 min.", "r²SCAN single point with band energies (12 atoms, 500 k-points, bands at 154 k-points, spin-polarised): 41 s on 16 vCPUs (AMD EPYC).", "Together these used 3.7 vCPU-hours."]}}